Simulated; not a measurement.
{"formula": "Ti3Co20B6", "space_group": "Fm-3m", "property": "plasma frequency and Fermi velocity", "method": {"name": "r²SCAN", "program": "The DFT code and BoltzTraP2 26.3.1", "known_error": "In our tests on 28 metals, its plasma frequencies missed the measured ones by 13% in the median and were mostly too high, most of all in the magnets Fe and FeSn, at 1.7 and 2.6 times the measured."}, "notes": ["BoltzTraP2 interpolated the bands from 455 irreducible k-points. The sums over the Fermi surface are at 300 K, without spin–orbit coupling. The plasma frequency is Drude's, unscreened. All electrons are taken to have one mean free path λ, which isn't calculated. Correlations that make electrons heavier are left out.", "These are the figures of the magnetic order that is given, and can change much with that order.", "The remaining notes are on the crystal's structure and ground state.", "r²SCAN puts the magnetic metals Cr, Fe and Co too low in energy beside many of their compounds, so one that has been made can seem unstable, most of all where that element is among its competing phases.", "r²SCAN can give a metal moments that are too large, or that the real one lacks, and can choose the wrong order."], "structure": {"cell": {"a": 10.459}, "sites": [["Ti", "4a", 0, 0, 0], ["Ti", "8c", 0.25, 0.25, 0.25], ["Co", "32f", 0.383, 0.383, 0.383], ["Co", "48h", 0, 0.1735, 0.1735], ["B", "24e", 0.2686, 0, 0]], "relaxed_in": "r²SCAN", "starting_structure": "a calculated one from the Materials Project"}, "values": {"plasma_frequency_eV": 2.46, "rms_fermi_velocity_1e5_m_per_s": 2.06, "resistivity_times_mean_free_path_1e-16_ohm_m2": 21.3, "spin_polarisation_of_current_percent": 81}, "ground_state": {"method": "r²SCAN", "program": "dft", "energy_above_hull_meV_per_atom": 77, "magnetic_order": "ferromagnetic"}, "notes_on_the_results": {"notes": ["The mean plasma frequency is 2.34 eV for the majority spin and 0.76 eV for the minority spin, which add in squares. In these sums the two spins have 0.21 and 0.32 states per eV and atom, with root-mean-square velocities of 3.10 and 0.82 × 10⁵ m/s. With one relaxation time, the current's spin polarisation is 81%, in favour of the majority spin."]}, "run_times": {"this_property": ["r²SCAN single point with band energies, 15 runs (29 atoms, 7×7×7 k-mesh, spin-polarised): from 31 s (bands at 20 k-points) to 92 s (bands at 160 k-points) on 16 vCPUs (AMD EPYC), summing to 17 min.", "BoltzTraP2, band interpolation and Boltzmann transport, 5 runs (29 atoms): from 7 s (29 bands, 20 irreducible k-points) to 17 s (32 bands, 455 irreducible k-points) on 4 vCPUs (Intel Xeon), summing to 53 s.", "Together these used 4.6 vCPU-hours."]}}